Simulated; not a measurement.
{"film": "amorphous In–Ga–Zn oxide (In:Ga:Zn = 3:2:1)", "defect": "one added H", "method": "Plane-wave PAW DFT in VASP 6.6.1, with the potentials In_d, Ga_d_GW, Zn, O and H, at 450 eV, in a periodic amorphous cell of about 72 metal atoms, made self-consistent at the one k-point (¼, ¼, ¼). Each run begins with a rough one in PBEsol, which in a charged cell gives a BRMIX warning, as it starts from neutral atoms. Every run is a single point at a structure that r²SCAN relaxed in our DFT code, in a cell that a learned potential had quenched. A defect's structure is a minimum from a search about one site. It needn't be the lowest there, nor its charge the stable one. The cell has one defect for about 100 O, and a uniform background cancels any charge. Its O are matched to the perfect film's by the least movement, which also names any vacant site, and a distance from the defect is from the nearest of that site and its H. r²SCAN and LAK are meta-GGAs, and HSE06 is a screened hybrid. A hyperfine coupling, as ESR or ENDOR sees it, is between the cell's one unpaired electron and a nucleus, with the atoms at rest, scalar relativity and no spin–orbit coupling. It has an isotropic (Fermi contact) part and a dipolar one, and its principal values include both. The core's polarisation is included for O, and left out for the metals. The nuclear g-factors are 5.586 for ¹H, −0.758 for ¹⁷O, 1.231 for ¹¹⁵In, 1.344 for ⁶⁹Ga and 0.350 for ⁶⁷Zn, from PySCF's table. An atom's spin is that within its own sphere, so the atoms' spins add up to less than one, and H's small sphere holds only about 37% of a neutral H atom's. The spread is the share of the atoms over which the spin lies, by the participation ratio of their spins' sizes. The pattern's standard deviation is that in field of all the ESR lines together, resolved splittings included, from the couplings of all the cell's In, Ga and H, taken as those isotopes, over all directions, at a g of 2 and in a much greater field. It isn't one line's width, and where one nucleus gives most of it, ESR may see separate lines. In, Ga and Zn count as bonded to O within 2.65, 2.35 and 2.5 Å, and to H within 2.45, 2.2 and 2.25, and H to O within 1.3.", "film's_making": "The film is modelled by 8 cubic, periodic and stoichiometric cells of 174 atoms, with no surface and no hydrogen of their own. A learned potential cooled each from a melt, at 10 K/ps from 1,900 to 700 K, at no pressure. r²SCAN relaxed the cells to zero pressure, though a cube keeps a shear stress of about 1 GPa, and aged them: it put a vacancy (neutral, and +2) or a proton at each O, or a hydride beside each metal atom, relaxed, undid that and relaxed again, and kept any form that was over 0.04 eV lower with no O–O or metal–metal bond. A wider search can still find lower ones. A sputtered or ALD film isn't made so, and its structure may differ.", "known_errors": "Such a form is almost never the stable one, and many sites have none. Of about 2,100, 99% lay over the mean of the two neighbouring charges in HSE06, and a neutral H atom by 1.7 to 3.2 eV. In eight small radicals in r²SCAN, each element's largest principal values were on average within 3% of those of PySCF with all electrons. In another, whose spin lies in a p orbital of O, r²SCAN's isotropic part there was 50% too large, and HSE06's 4%. At a Zn with spin in its d shell, the core's term that is left out can exceed the isotropic coupling. In six defects' cells in r²SCAN, four k-points moved the largest isotropic coupling by at most 3%, though in three the gap closed, so a larger cell, which wasn't tried, might not hold the electron so. LAK's and HSE06's values are at r²SCAN's structure, and would differ at their own. No second code has repeated a film.", "lab_check": "Against the largest principal values at ten nuclei, of interstitial Zn in ZnSe, H in CaF₂, muonium in MgO and the radicals ZnH, GaO and InO, HSE06's median miss was 5%, with eight within 30%, which passes our bars of 15% and three quarters. r²SCAN's was 5%, and LAK's 6%. But the only Ga and In among them, in GaO and InO, were 46 and 68% too small in HSE06, 30 and 44% in r²SCAN, and 10 and 12% in LAK. We found no measured coupling of a vacancy, or in a film.", "series": "Hyperfine couplings: added H atoms in amorphous In–Ga–Zn oxide (In:Ga:Zn = 3:2:1)", "cell": {"name": "cell 2, site 113", "atoms_with_no_defect": "In36 Ga24 Zn12 O102", "side_Å": 13.08, "film's_density_g/cm³": 6.15}, "charge": "0", "hydrogen_is": "H on metal", "about_this_form": ["This form is a minimum in r²SCAN, but not in HSE06. Relaxing it in HSE06 in our DFT code led to another structure, with a move of 1.1 Å and a formation energy about 3.1 eV lower, whose highest electron lies in the conduction band. All values here, HSE06's included, are at r²SCAN's structure."], "electrons": "one fewer than O²⁻, OH⁻, H⁻ and H₂ need, as with a neutral H atom or a hole on O", "spin's_spread": {"r²SCAN": 0.079, "LAK": 0.075, "HSE06": 0.074}, "atom_with_the_most_spin_in_its_sphere": {"HSE06": "O 103"}, "nuclei,_which_are_any_H_and_the_atoms_with_the_most_spin_or_contact_density": [{"nucleus": "¹H of atom 174", "neighbours_(and_how_many_O_each_metal_has)": "Ga at 1.84 Å (4 O), In at 2.01 Å (5 O); nearest O at 2.39 and 2.40 Å", "spin_in_s,_p_and_d": {"HSE06": "0.114 0.000 0.000"}, "isotropic_coupling_MHz": {"HSE06": 430}, "principal_values_MHz": {"HSE06": [429, 429, 433]}}, {"nucleus": "¹⁷O of atom 103", "neighbours_(and_how_many_O_each_metal_has)": "Ga at 1.82 Å (5 O), Zn at 2.00 Å (5 O), In at 2.14 Å (6 O)", "from_the_defect_Å": 8.02, "in_the_perfect_film": "Ga at 1.80 Å (5 O), Zn at 2.03 Å (5 O), In at 2.11 Å (6 O)", "moved_from_there_Å": 0.08, "spin_in_s,_p_and_d": {"HSE06": "0.003 0.128 0.000"}, "isotropic_coupling_MHz": {"HSE06": -10.9}, "principal_values_MHz": {"HSE06": [13.2, 13.3, -59.1]}}, {"nucleus": "¹⁷O of atom 123", "neighbours_(and_how_many_O_each_metal_has)": "Ga at 1.99 Å (5 O), Zn at 2.10 Å (5 O), In at 2.16 Å (6 O), In at 2.27 Å (6 O)", "from_the_defect_Å": 6.46, "in_the_perfect_film": "Ga at 1.97 Å (5 O), In at 2.16 Å (6 O), Zn at 2.18 Å (5 O), In at 2.20 Å (6 O)", "moved_from_there_Å": 0.1, "spin_in_s,_p_and_d": {"HSE06": "0.002 0.085 0.000"}, "isotropic_coupling_MHz": {"HSE06": -12.3}, "principal_values_MHz": {"HSE06": [3.4, 3.9, -44.3]}}, {"nucleus": "⁶⁷Zn of atom 63", "neighbours": "O at 1.97, 2.00, 2.02, 2.08 and 2.10 Å; nearest metal Ga at 2.96 Å", "from_the_defect_Å": 7.36, "in_the_perfect_film": "O at 2.01, 2.03, 2.05, 2.07 and 2.18 Å; nearest metal Ga at 2.96 Å", "moved_from_there_Å": 0.02, "spin_in_s,_p_and_d": {"HSE06": "-0.010 -0.009 0.068"}, "isotropic_coupling_MHz": {"HSE06": -44.0}, "principal_values_MHz": {"HSE06": [-36.5, -37.2, -58.3]}}, {"nucleus": "⁶⁹Ga of atom 40", "neighbours": "O at 1.82, 1.93, 1.95, 1.99 and 2.02 Å; nearest metal Zn at 2.82 Å", "from_the_defect_Å": 6.59, "in_the_perfect_film": "O at 1.80, 1.95, 1.95, 1.97 and 2.06 Å; nearest metal Zn at 2.83 Å", "moved_from_there_Å": 0.05, "spin_in_s,_p_and_d": {"HSE06": "-0.002 -0.003 0.000"}, "isotropic_coupling_MHz": {"HSE06": -37.3}, "principal_values_MHz": {"HSE06": [-36.6, -37.3, -37.9]}}, {"nucleus": "¹¹⁵In of atom 6", "neighbours": "O at 2.05, 2.08, 2.14, 2.22, 2.28 and 2.34 Å; nearest metal Zn at 3.06 Å", "from_the_defect_Å": 8.39, "in_the_perfect_film": "O at 2.03, 2.09, 2.11, 2.24, 2.28 and 2.38 Å; nearest metal Zn at 3.05 Å", "moved_from_there_Å": 0.04, "spin_in_s,_p_and_d": {"HSE06": "-0.004 -0.002 0.002"}, "isotropic_coupling_MHz": {"HSE06": -99}, "principal_values_MHz": {"HSE06": [-97, -98, -100]}}, {"nucleus": "⁶⁹Ga of atom 53", "neighbours": "O at 1.85, 1.88, 1.90 and 2.01 Å; H at 1.84 Å; nearest metal In at 3.05 Å", "from_the_defect_Å": 1.84, "in_the_perfect_film": "O at 1.79, 1.82, 1.85 and 1.94 Å; nearest metal In at 3.07 Å", "moved_from_there_Å": 0.2, "spin_in_s,_p_and_d": {"HSE06": "-0.006 -0.004 0.011"}, "isotropic_coupling_MHz": {"HSE06": -118}, "principal_values_MHz": {"HSE06": [-110, -120, -123]}}, {"nucleus": "¹¹⁵In of atom 19", "neighbours": "O at 2.06, 2.09, 2.19, 2.21 and 2.23 Å; H at 2.01 Å; nearest metal In at 3.13 Å", "from_the_defect_Å": 2.01, "in_the_perfect_film": "O at 2.06, 2.09, 2.16, 2.20, 2.21 and 2.41 Å; nearest metal Ga at 3.05 Å", "moved_from_there_Å": 0.17, "spin_in_s,_p_and_d": {"HSE06": "-0.006 -0.001 0.007"}, "isotropic_coupling_MHz": {"HSE06": -165}, "principal_values_MHz": {"HSE06": [-153, -171, -172]}}], "ESR_pattern's_standard_deviation_mT": {"whole": {"HSE06": 23.4}, "without_the_nucleus_that_adds_most": {"HSE06": 16.2}}, "notes": ["In r²SCAN and LAK the spin spreads over more than a quarter of the atoms, as a band's does, or the gap is under 0.05 eV, so there are no couplings."], "run_times": ["r²SCAN single point with spin, and hyperfine couplings, in VASP (175 atoms): 4,988 s on 16 vCPUs (AMD EPYC).", "LAK single point with spin, and hyperfine couplings, in VASP (175 atoms): 7,910 s on 16 vCPUs (AMD EPYC).", "HSE06 single point with spin, and hyperfine couplings, in VASP (175 atoms): 34,827 s on 32 vCPUs (AMD EPYC)."]}